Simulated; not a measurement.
{"formula": "Sc8Co2Ru", "space_group": "C2/m", "property": "magnetic ground state among collinear orders", "method": {"name": "r²SCAN", "program": "dft", "known_error": "On metals of V to Ni other than oxides and halides in our tests, it told rightly whether a magnet has a net moment or is an antiferromagnet in 82 of 96, made strong magnets' net moments 14% too large on average, and gave moments to 13 of 22 that have no magnetic order. Its competing phases and elements may have used any of our builds. Put on one zero, their energies agreed within 0.13 meV per atom in nine of ten, but about one magnetic run in fifty ended in another state."}, "notes": ["r²SCAN puts the magnetic metals Cr, Fe and Co too low in energy beside many of their compounds, so one that has been made can seem unstable, most of all where that element is among its competing phases."], "structure": {"cell": {"a": 15.64, "b": 4.604, "c": 6.247, "beta": 108.36}, "sites": [["Sc", "4i", 0.0985, 0, 0.4601], ["Sc", "4i", 0.1719, 0, 0.9712], ["Sc", "4i", 0.3028, 0, 0.687], ["Sc", "4i", 0.4663, 0, 0.2067], ["Co", "4i", 0.3174, 0, 0.3111], ["Ru", "2a", 0, 0, 0]], "relaxed_in": "r²SCAN", "starting_structure": "a calculated one from the Alexandria database"}, "values": {"magnetic_order": "none", "kind_of_order_is_decided_in_this_method": true, "net_moment_μB_per_formula_unit": 0.0}, "ground_state": {"method": "r²SCAN", "program": "dft", "energy_above_hull_meV_per_atom": 39}, "notes_on_the_results": {"notes": ["No lower state came from starting with parallel or opposed spins."]}}